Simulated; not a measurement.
{"formula": "MgZrNi2Sb2", "space_group": "I-42d", "property": "Mössbauer parameters", "of": {"nucleus": "121Sb"}, "method": {"name": "r²SCAN", "program": "dft", "known_error": "In our tests its isomer shifts missed 16 measured ones by 0.5 mm/s on average, and its quadrupole couplings missed 83 measured ones of various elements, three of them Sb's, by 10% in the median."}, "notes": ["The parameters are for atoms at rest. Velocities are for the γ ray of 37.13 keV. The coupling is eQVzz, for the ground level's tabulated quadrupole moment Q of −543 mb (Stone, IAEA, INDC(NDS)-0833, 2021).", "The isomer shift is against InSb, from the density at the nucleus by a straight line that is fitted to the measured shifts of 16 sites. In our tests that line put InSb itself at +0.47 mm/s, and not at zero. How well it ranks similar crystals hasn't been tested.", "Spin–orbit coupling is left out, which can move the gradients at and beside Sb. In our tests it moved some heavy elements' by next to nothing, and Bi's in Bi₂Se₃ by over half."], "caution": "The crystal's structure or ground state is in some doubt; see the notes after the results.", "structure": {"cell": {"a": 6.079, "c": 12.156}, "sites": [["Mg", "4a", 0, 0, 0], ["Zr", "4b", 0, 0, 0.5], ["Ni", "8d", 0.261, 0.25, 0.125], ["Sb", "8c", 0, 0, 0.2457]], "relaxed_in": "r²SCAN", "starting_structure": "a calculated one from the Open Quantum Materials Database"}, "values": {"sites": {"Sb": {"isomer_shift_mm_per_s": 2.4, "quadrupole_coupling_mm_per_s": 3.47, "Vzz_1e21_V_per_m2": -7.92, "asymmetry": 0.78, "Vzz_axis": "at right angles to c"}}}, "ground_state": {"method": "r²SCAN", "program": "dft", "energy_above_hull_meV_per_atom": 0, "magnetic_order": "none"}, "notes_on_the_results": {"notes": ["By Löwdin's projections, Sb's valence shell holds 1.61 s and 4.08 p electrons, of which the p orbital along the axis of Vzz holds 1.35 electrons, and the two across it 1.36 each on average. These counts move charge from anions to cations, so they compare only between sites with like neighbours, and to about 0.03 electron. In our tests an imbalance of under 0.2 electron followed the gradient poorly. In a few test crystals an s electron was worth about −19 mm/s of shift, and a p electron +1.", "The remaining notes are on the crystal's structure and ground state.", "Without spin–orbit coupling, a narrow gap in r²SCAN of a compound of Sb, Te, Hg or Tl can be too wide as well as too narrow."]}, "run_times": {"this_property": ["r²SCAN single point with electric field gradients (12 atoms, 200 k-points): 25 s on 4 vCPUs (AMD EPYC).", "r²SCAN single point (12 atoms, 200 k-points): 36 s on 4 vCPUs (AMD EPYC).", "Together these used 4.1 vCPU-minutes."]}}